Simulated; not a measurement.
{"formula": "HfTi2Ni2Pd2As4", "space_group": "Pm", "property": "band gap", "method": {"name": "HSE06, without phonons or spin–orbit coupling, but for the values that name the coupling", "program": "dft", "known_error": "In our tests HSE06 closed several narrow gaps, of up to 0.3 eV, and an optical one of 0.75 eV. A zero can also be false where the real crystal has a lower symmetry."}, "structure": {"cell": {"a": 6.401, "b": 3.751, "c": 7.413, "beta": 91.33}, "sites": [["Hf", "1a", 0, 0, 0], ["Ti", "1a", 0.4953, 0, 0.1256], ["Ti", "1b", 0.5659, 0.5, 0.4959], ["Ni", "1b", 0.1849, 0.5, 0.2532], ["Ni", "1b", 0.6674, 0.5, 0.8715], ["Pd", "1a", 0.4002, 0, 0.7452], ["Pd", "1a", 0.8923, 0, 0.3809], ["As", "1a", 0.2884, 0, 0.4225], ["As", "1a", 0.7928, 0, 0.6969], ["As", "1b", 0.2863, 0.5, 0.9445], ["As", "1b", 0.7747, 0.5, 0.1808]], "relaxed_in": "r²SCAN", "starting_structure": "a calculated one from the Open Quantum Materials Database"}, "values": {"band_gap_eV": 0.0, "band_gap_with_spin_orbit_eV": 0.0}, "ground_state": {"method": "r²SCAN", "program": "dft", "energy_above_hull_meV_per_atom": 44, "band_gap_eV": 0.0, "band_gap_with_spin_orbit_eV": 0.0, "magnetic_order": "none"}, "notes_on_the_results": {"notes": ["The valence and conduction bands overlap, by at least 0.55 eV.", "When HSE06 is made self-consistent with spin–orbit coupling, any gap is still under 0.05 eV."]}, "run_times": {"this_property": ["HSE06 single point with band energies (11 atoms, 105 k-points, bands at 12 k-points): 95 s on 16 vCPUs (Intel Xeon).", "HSE06+SOC single point with band energies (11 atoms, 105 k-points, bands at 4 k-points): 9.4 min on 32 vCPUs (Intel Xeon).", "Together these used 5.4 vCPU-hours."]}}